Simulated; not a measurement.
{"formula": "Tl4TeSe4", "space_group": "C2/m", "property": "relaxed structure and formation energy", "method": {"name": "r²SCAN+rVV10", "program": "our DFT code"}, "notes": ["A learned potential took the relaxation's first steps, and DFT finished it. No distortion of lower symmetry was looked for, except any that an order of spins or orbitals brings, so the crystal may be unstable against one.", "The values with spin–orbit coupling rest on a further run, with no atom moved. All the others leave it out. In our tests on six compounds, our DFT code and VASP differed by 0.01 eV per atom on average in the coupling's effect on the formation energy.", "The hull is built from a list of measured and predicted phases of these elements, in the same method. Most of those were relaxed by a learned potential and then loosely by DFT, which in a few left the potential's cell as it was.", "Without spin–orbit coupling, which lowers free atoms of Tl, Pb, Bi and Po, the cohesive energy is too high.", "A label such as Tl1 counts that element's sites, in the structure's order.", "The formation energy is relative to hcp Tl, trigonal Te and trigonal Se."], "caution": "Some of these results are doubtful; see the notes after them.", "values": {"formation_energy_eV_per_atom": -0.333, "energy_above_hull_meV_per_atom": 0, "cohesive_energy_eV_per_atom": 2.86, "band_gap_eV": 0.0, "states_at_fermi_level_per_eV_per_atom": 0.007, "unenhanced_sommerfeld_coefficient_mJ_per_K2_per_mol_of_atoms": 0.016, "density_g_per_cm3": 8.01, "volume_Å3_per_atom": 29.05, "magnetic_order": "none", "formation_energy_with_spin_orbit_eV_per_atom": -0.281, "band_gap_with_spin_orbit_eV": 0.0, "states_at_fermi_level_with_spin_orbit_per_eV_per_atom": 0.014, "dimensions_of_bonding": 3, "is_polar": false, "nearest_neighbours_Å": {"Te–Se": 2.8, "Tl–Se": 2.99}, "neighbours": {"Tl1": "5 Se (1 at 3.04, 2 at 3.10 and 2 at 3.36 Å) and 2 Tl at 3.68 Å", "Tl2": "4 Se (2 at 2.99, 1 at 3.20 and 1 at 3.23 Å) and 2 Tl at 3.68 Å [TlSe₄, all to one side, with angles of 81, 87, 88 and 163°]", "Te": "6 Se (2 at 2.80 and 4 at 2.84 Å) [TeSe₆ octahedron, angles 86 to 94°]", "Se1": "1 Te at 2.80 Å and 5 Tl (2 at 2.99, 2 at 3.10 and 1 at 3.23 Å)", "Se2": "2 Te at 2.84 Å and 4 Tl (1 at 3.04, 1 at 3.20 and 2 at 3.36 Å)"}, "lowest_mixture_of_other_formulas": [{"formula": "TlSe", "space_group": "I4/mcm", "share_of_atoms": 0.889, "formation_energy_eV_per_atom": -0.371, "structure_is_from": "the Materials Project"}, {"formula": "Te", "share_of_atoms": 0.111}], "energy_above_that_mixture_meV_per_atom": -3}, "structure": {"cell": {"a": 13.799, "b": 4.157, "c": 10.702, "beta": 121.57}, "sites": [["Tl", "4i", 0.1774, 0, 0.7515], ["Tl", "4i", 0.4197, 0, 0.6011], ["Te", "2a", 0, 0, 0], ["Se", "4i", 0.1777, 0, 0.2943], ["Se", "4i", 0.3884, 0, 0.0575]], "relaxed_in": "r²SCAN+rVV10", "before_relaxation": {"source": "a calculated one from the Alexandria database", "space_group": "C2/m", "cell": {"a": 14.329, "b": 4.241, "c": 10.878, "beta": 121.2}, "sites": [["Tl", "4i", 0.1878, 0, 0.7667], ["Tl", "4i", 0.4139, 0, 0.6023], ["Te", "2a", 0, 0, 0], ["Se", "4i", 0.177, 0, 0.2885], ["Se", "4i", 0.3978, 0, 0.0654]]}}, "notes_on_the_results": {"notes": ["The states at the Fermi level are averaged over about 0.1 eV. The mesh of k-points doesn't resolve so few, so they and the Sommerfeld coefficient are only rough.", "Through its 5 Se, Tl1 shares edges with 5 Tl and 3 Te, and corners with 7 Tl (Tl–Se–Tl 68 to 170°) and 2 Te. Through its 4 Se, Tl2 shares edges with 3 Tl and 2 Te, and corners with 9 Tl (Tl–Se–Tl 68 to 170°) and 1 Te. Through its 6 Se, Te shares edges with 10 Tl and 2 Te, and corners with 6 Tl.", "Another structure of this formula, one built by analogy with a form of Tl₄BiSe₄, in space group C2, lies 3 meV per atom below the crystal, which counts as a tie, and has nearly the same volume.", "No moments survive from a start with parallel spins.", "Any gap is under 0.05 eV, as the valence and conduction bands touch or nearly do. They are at most 0.04 eV apart.", "With spin–orbit coupling it has no gap, as the valence and conduction bands overlap by at least 0.06 eV.", "Its bands, in r²SCAN+rVV10, touch or overlap only slightly, and that functional can close a real gap."], "on_the_method": {"known_error": "On compounds with a large volume per atom in our tests, it missed measured formation enthalpies by 0.06 eV per atom and volumes by 1.7% on average. Its competing phases and elements may have used any of our builds. Put on one zero, their energies agreed within 0.13 meV per atom in nine of ten, but about one magnetic run in fifty ended in another state."}}, "run_times": {"relaxation_and_ground_state": ["The learned potential PET-MAD, first guess at the structure, which DFT may not use (9 atoms): 14 s on 4 vCPUs (Intel Xeon).", "Our DFT code, r²SCAN+rVV10 single point (9 atoms, 36 k-points, spin-polarised): 17 s on 4 vCPUs (Intel Xeon).", "Our DFT code, r²SCAN+rVV10 relaxation, 2 runs (9 atoms): 7 s (81 k-points, 7 steps) and 10 s (144 k-points, 4 steps) on 16 vCPUs (AMD EPYC).", "Our DFT code, r²SCAN+rVV10 single point with band energies, 3 runs (9 atoms, 108 k-points): from 6 s (bands at 34 k-points) to 12 s (bands at 159 k-points) on 16 vCPUs (AMD EPYC), summing to 25 s.", "Our DFT code, r²SCAN+rVV10 single point with density of states (9 atoms, 108 k-points, 864-point k-mesh for the density of states): 23 s on 16 vCPUs (Intel Xeon).", "Our DFT code, r²SCAN+rVV10+SOC single point with density of states (9 atoms, 108 k-points, 864-point k-mesh for the density of states): 2.8 min on 16 vCPUs (AMD EPYC).", "Our DFT code, r²SCAN+rVV10+SOC single point with band energies (9 atoms, 108 k-points, bands at 12 k-points): 18 s on 16 vCPUs (AMD EPYC).", "Together these used 68 vCPU-minutes."]}}